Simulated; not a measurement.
{"material": "WRh₃ on ZnO(10-10)", "family": "contacts to zinc oxide and gallium oxide", "design": {"semiconductor": "ZnO", "face": "(10-10)", "contact": "WRh3"}, "name": "WRh₃ on ZnO(10-10)", "semiconductor": "ZnO", "semiconductor_face": "(10-10)", "contact": "WRh3", "contact_structure": "relaxed from COD 1523678", "contact_space_group": "P6_3/mmc", "spin": "none, so any magnetic order is left out", "terminating_element": null, "segregated_element": null, "method": "Periodic cells of alternating semiconductor and contact, each with two interfaces and its own orientation of the contact, which takes the strain. The learned potential PET-MAD chose each cell's endings and arrangement. Our DFT code then relaxed all but the semiconductor's middle in r²SCAN (PAW, 480 eV). A barrier joins r²SCAN's Fermi level to the bulk's HSE06 band edges through the electrostatic potential in that middle, with spin–orbit coupling in the valence edge. It and the interface energy are means of the cell's two interfaces. The interface energy is against the bulk semiconductor and the strained contact, whose strain energy is the learned potential's, at the chemical potentials given, which are in the middle of any range that is left free, and against the pure element for any added atoms. That with no reservoir has each cell at the potentials that favour it least, of those that the two crystals allow. A relaxation has settled once its forces are under 0.12 eV/Å and the next step promises under 0.03 eV, or once they are under 0.35 eV/Å and two steps have gained under 0.03 eV.", "check_against_measurements": {"summary": "This method failed its comparison with measurements on such contacts. Against published electron barriers of 28 contacts on ZnO and β-Ga₂O₃, it was 0.57 eV off (root mean square), and 0.28 eV too low on average. The difference between two contacts was 0.75 eV off, which is worse than the 0.25 eV of predicting none, as it makes barriers vary with the metal far more than measured ones do. Compounds and interface energies are unchecked. That comparison came before the search was made to favour stoichiometric faces, and a rerun of most of its cases was still worse than predicting none. The calculated gaps of ZnO and β-Ga₂O₃ are only 2.50 and 4.19 eV, against a measured 3.35 (as quoted in Allen's thesis, University of Canterbury, 2008) and 4.88 (as quoted by Mock et al., Physical Review B 96, 245205, 2017), so hole barriers are probably too low. So these values are this method's, and aren't known to be a real contact's.", "properties": {}}, "notes": ["every interface is clean and at 0 K; the search lets the outer 3 to 4 Å of each crystal mix, which for a reactive metal can take up most or all of the contact, as that may be only 11 Å thick", "the search is short and can miss the lowest arrangement, and the barriers have no image lowering or band bending", "the k-mesh is shifted to leave out the zone's centre, so states at a band's very edge aren't sampled; a negative barrier means that the Fermi level lies in the band, and its size is rough", "VASP supplied the band edges' small steps from the k-mesh to the true extrema, and the spin–orbit shift", "in choosing the cells, any more or less O than a stoichiometric face has was priced at whichever end of the semiconductor's range of chemical potentials favours it least"], "caution": "Some of these results are doubtful; see the notes after them.", "electron_barrier_eV": -0.09, "hole_barrier_eV": 2.59, "hse06_band_gap_eV": 2.5, "interface_energy_J_per_m2": 1.89, "interface_energy_with_no_reservoir_J_per_m2": 1.93, "values_are": "means over the cells", "cells_without_a_result": 0, "barrier_standard_error_eV": 0.16, "barrier_standard_error_is": "from the 0.27 eV by which such a contact's cells usually scatter", "chemical_potentials_against_the_elements_eV": {"Zn": -1.64, "O": -1.64, "W": -0.56, "Rh": -0.19}, "cells": [{"contact_face": "(10-10)", "contact_strains_percent": [-0.5, -4.4], "area_angstrom2": 67.7, "formula": "O71Rh54W18Zn71", "electron_barrier_eV": -0.1, "hole_barrier_eV": 2.6, "interface_energy_J_per_m2": 1.57, "rough_electron_barriers_at_the_semiconductors_upper_and_lower_faces_from_the_field_in_its_middle_eV": [0.02, -0.21], "k_mesh": [6, 2, 1], "largest_force_eV_per_angstrom": 0.063, "relaxation_settled": true, "thickest_mixed_layer_angstrom": 0.0, "contact_atoms": 72, "contact_atoms_over_3.6_angstrom_from_the_semiconductors": 48, "structure_from_the_learned_potential": {"lattice_angstrom": [[0.0, 5.226, 0.0], [-12.955, 0.0, 0.0], [-2.584, 2.582, 40.549]], "species": ["Rh", "Rh", "Rh", "W", "W", "W", "Rh", "Rh", "Rh", "Rh", "Rh", "Rh", "Rh", "Rh", "Rh", "Rh", "Rh", "Rh", "Rh", "Rh", "Rh", "W", "W", "W", "Zn", "Zn", "O", "O", "Zn", "O", "O", "Zn", "O", "O", "Zn", "Zn", "O", "Zn", "Zn", "O", "Zn", "Zn", "O", "O", "O", "O", "Zn", "Zn", "O", "O", "Zn", "Zn", "O", "Zn", "Zn", "O", "O", "O", "O", "O", "Zn", "Zn", "Zn", "Zn", "Zn", "O", "Zn", "O", "Zn", "O", "Zn", "O", "Zn", "O", "Zn", "O", "Zn", "O", "Zn", "O", "Zn", "O", "Zn", "O", "Zn", "O", "Zn", "O", "Zn", "O", "Zn", "O", "Zn", "O", "Zn", "O", "Zn", "O", "Zn", "O", "Zn", "O", "Zn", "O", "Zn", "O", "Zn", "O", "Zn", "O", "Zn", "O", "Zn", "O", "Zn", "O", "Zn", "O", "Zn", "O", "Zn", "O", "Zn", "O", "Zn", "O", "Zn", "O", "Zn", "Zn", "Zn", "O", "O", "O", "Zn", "O", "Zn", "Zn", "Zn", "Zn", "O", "O", "O", "O", "O", "O", "Zn", "Zn", "O", "O", "Zn", "Zn", "Zn", "Zn", "Zn", "Zn", "O", "O", "O", "O", "O", "O", "O", "Zn", "Zn", "Zn", "W", "W", "W", "Rh", "Rh", "Rh", "Rh", "Rh", "Rh", "Rh", "Rh", "Rh", "Rh", "Rh", "Rh", "Rh", "Rh", "Rh", "W", "W", "W", "Rh", "Rh", "Rh", "Rh", "Rh", "Rh", "W", "W", "W", "Rh", "Rh", "Rh", "Rh", "Rh", "Rh", "Rh", "Rh", "Rh", "Rh", "Rh", "Rh", "W", "W", "W", "Rh", "Rh", "Rh"], "cartesian_positions_angstrom": [[-10.903, 3.179, -17.206], [-2.285, 3.178, -17.204], [-6.59, 3.177, -17.186], [-10.913, 0.567, -17.11], [-2.275, 0.567, -17.103], [-6.589, 0.567, -17.053], [-8.751, 4.48, -16.382], [-4.431, 4.477, -16.376], [-0.116, 4.489, -16.375], [-0.117, 1.877, -16.371], [-8.74, 1.876, -16.357], [-4.442, 1.875, -16.349], [-10.925, 1.863, -14.804], [-2.257, 1.857, -14.79], [-10.931, 4.511, -14.778], [-2.253, 4.503, -14.778], [-6.591, 4.485, -14.728], [-6.586, 1.873, -14.65], [-8.855, 3.2, -14.052], [-4.34, 3.198, -14.029], [-0.107, 3.202, -14.011], [-8.73, 0.527, -13.781], [-4.441, 0.515, -13.766], [-0.087, 0.6, -13.303], [-11.013, 2.963, -12.411], [-2.094, 2.999, -12.398], [-11.706, 0.665, -12.061], [-1.417, 0.646, -12.056], [-7.688, 2.645, -12.062], [-8.517, 0.563, -11.979], [-4.572, 0.536, -11.941], [-4.968, 2.644, -11.851], [-11.274, 3.237, -10.463], [-1.702, 3.234, -10.445], [-11.357, 5.206, -10.25], [-1.621, 5.201, -10.223], [-8.029, 3.158, -10.242], [-8.144, 5.125, -10.155], [-4.834, 5.144, -10.076], [-4.886, 3.177, -10.055], [-12.958, 2.615, -9.538], [-9.75, 2.566, -9.392], [-0.008, 0.641, -9.343], [-9.759, 0.593, -9.317], [-6.507, 0.548, -9.308], [-3.203, 0.598, -9.272], [-3.153, 2.567, -9.285], [-6.513, 2.511, -9.163], [-12.952, 3.226, -7.625], [-9.732, 3.214, -7.535], [-12.953, 5.21, -7.477], [-9.746, 5.195, -7.431], [-3.209, 3.222, -7.452], [-6.491, 5.185, -7.381], [-3.214, 5.198, -7.386], [-6.491, 3.216, -7.373], [-4.856, 0.616, -6.532], [-8.125, 0.614, -6.534], [-11.354, 0.626, -6.538], [-1.589, 0.627, -6.526], [-11.37, 2.608, -6.582], [-1.553, 2.606, -6.552], [-8.158, 2.592, -6.507], [-4.826, 2.594, -6.503], [-4.858, 0.001, -4.64], [-4.855, 3.251, -4.664], [-1.615, -0.001, -4.646], [-1.612, 3.244, -4.697], [-11.339, -0.001, -4.656], [-11.339, 3.239, -4.717], [-8.1, 0.001, -4.642], [-8.103, 3.249, -4.67], [-6.478, 2.62, -3.74], [-6.478, 0.64, -3.74], [-3.239, 2.62, -3.74], [-3.239, 0.64, -3.74], [0.0, 2.62, -3.74], [0.0, 0.64, -3.74], [-9.716, 2.62, -3.74], [-9.716, 0.64, -3.74], [-3.239, 0.008, -1.87], [-3.239, 3.253, -1.87], [0.0, 0.008, -1.87], [0.0, 3.253, -1.87], [-9.716, 0.008, -1.87], [-9.716, 3.253, -1.87], [-6.478, 0.008, -1.87], [-6.478, 3.253, -1.87], [-4.858, 2.62, -0.935], [-4.858, 0.64, -0.935], [-1.619, 2.62, -0.935], [-1.619, 0.64, -0.935], [-11.336, 2.62, -0.935], [-11.336, 0.64, -0.935], [-8.097, 2.62, -0.935], [-8.097, 0.64, -0.935], [-1.619, 0.008, 0.935], [-1.619, 3.253, 0.935], [-11.336, 0.008, 0.935], [-11.336, 3.253, 0.935], [-8.097, 0.008, 0.935], [-8.097, 3.253, 0.935], [-4.858, 0.008, 0.935], [-4.858, 3.253, 0.935], [-3.239, 2.62, 1.87], [-3.239, 0.64, 1.87], [0.0, 2.62, 1.87], [0.0, 0.64, 1.87], [-9.716, 2.62, 1.87], [-9.716, 0.64, 1.87], [-6.478, 2.62, 1.87], [-6.478, 0.64, 1.87], [0.0, 0.008, 3.74], [0.0, 3.253, 3.74], [-9.716, 0.008, 3.74], [-9.716, 3.253, 3.74], [-6.478, 0.008, 3.74], [-6.478, 3.253, 3.74], [-3.239, 0.008, 3.74], [-3.239, 3.253, 3.74], [-1.623, 2.61, 4.635], [-1.613, 0.632, 4.688], [-11.336, 2.606, 4.634], [-11.336, 0.625, 4.718], [-8.094, 2.61, 4.635], [-8.104, 0.632, 4.688], [-4.858, 2.618, 4.656], [-4.858, 0.638, 4.675], [-4.858, 5.223, 6.531], [-8.118, 5.225, 6.549], [-1.598, 5.225, 6.55], [-8.091, 3.247, 6.508], [-11.334, 3.246, 6.509], [-1.623, 3.247, 6.507], [-11.336, 5.227, 6.592], [-4.856, 3.24, 6.54], [-9.704, 2.593, 7.364], [-0.01, 2.593, 7.363], [-6.483, 2.591, 7.421], [-3.23, 2.592, 7.422], [-6.489, 0.617, 7.464], [-3.227, 0.617, 7.466], [-12.957, 0.623, 7.574], [-9.714, 0.623, 7.574], [-12.94, 3.27, 9.231], [-9.729, 3.268, 9.232], [-6.41, 5.193, 9.327], [-3.307, 5.194, 9.33], [-6.527, 3.223, 9.305], [-3.186, 3.224, 9.306], [-0.081, 5.224, 9.465], [-9.633, 5.223, 9.465], [-11.335, 2.525, 9.917], [-4.856, 2.517, 10.082], [-1.584, 2.578, 10.161], [-8.129, 2.576, 10.161], [-4.86, 0.619, 10.249], [-11.335, 0.65, 10.376], [-1.734, 0.622, 10.394], [-7.982, 0.621, 10.395], [-0.683, 3.129, 11.841], [-9.026, 3.128, 11.842], [-4.853, 3.231, 11.887], [-7.196, 0.462, 12.214], [-2.51, 0.464, 12.216], [-11.332, 0.486, 12.313], [-9.152, 3.153, 13.608], [-0.564, 3.153, 13.608], [-4.858, 3.158, 13.641], [-4.857, 0.556, 13.745], [-9.199, 0.533, 13.848], [-0.514, 0.533, 13.848], [-2.691, 1.853, 14.558], [-7.024, 1.854, 14.558], [-7.016, 4.455, 14.562], [-2.697, 4.455, 14.563], [-11.335, 1.861, 14.578], [-11.334, 4.436, 14.584], [-4.858, 4.471, 16.16], [-4.859, 1.828, 16.162], [-0.542, 1.836, 16.195], [-9.176, 1.835, 16.195], [-9.175, 4.466, 16.196], [-0.542, 4.466, 16.195], [-7.016, 3.149, 16.913], [-2.704, 3.149, 16.916], [-11.337, 3.149, 16.933], [-11.337, 0.537, 17.026], [-7.013, 0.537, 17.023], [-2.706, 0.537, 17.022], [-4.86, 3.149, 18.524], [-9.175, 3.151, 18.547], [-0.544, 3.151, 18.548], [-4.858, 0.538, 18.582], [-9.176, 0.539, 18.592], [-0.543, 0.539, 18.588], [-7.017, 1.852, 19.399], [-11.336, 1.853, 19.404], [-2.702, 1.852, 19.398], [-7.016, 4.446, 19.397], [-11.336, 4.446, 19.402], [-2.702, 4.446, 19.397], [-4.86, 1.852, 20.966], [-9.175, 1.855, 20.975], [-0.54, 1.853, 20.97], [-4.859, 4.45, 20.967], [-9.175, 4.45, 20.973], [-0.541, 4.451, 20.97], [-7.022, 0.536, 21.785], [-11.329, 0.537, 21.785], [-2.701, 0.539, 21.812], [-7.022, 3.154, 21.814], [-11.33, 3.154, 21.817], [-2.702, 3.152, 21.807]]}, "structure_relaxed_in_r2scan": {"lattice_angstrom": [[0.0, 5.226, 0.0], [-12.955, 0.0, 0.0], [-2.583, 2.576, 40.535]], "species": ["Rh", "Rh", "Rh", "W", "W", "W", "Rh", "Rh", "Rh", "Rh", "Rh", "Rh", "Rh", "Rh", "Rh", "Rh", "Rh", "Rh", "Rh", "Rh", "Rh", "W", "W", "W", "Zn", "Zn", "O", "O", "Zn", "O", "O", "Zn", "O", "O", "Zn", "Zn", "O", "Zn", "Zn", "O", "Zn", "Zn", "O", "O", "O", "O", "Zn", "Zn", "O", "O", "Zn", "Zn", "O", "Zn", "Zn", "O", "O", "O", "O", "O", "Zn", "Zn", "Zn", "Zn", "Zn", "O", "Zn", "O", "Zn", "O", "Zn", "O", "Zn", "O", "Zn", "O", "Zn", "O", "Zn", "O", "Zn", "O", "Zn", "O", "Zn", "O", "Zn", "O", "Zn", "O", "Zn", "O", "Zn", "O", "Zn", "O", "Zn", "O", "Zn", "O", "Zn", "O", "Zn", "O", "Zn", "O", "Zn", "O", "Zn", "O", "Zn", "O", "Zn", "O", "Zn", "O", "Zn", "O", "Zn", "O", "Zn", "O", "Zn", "O", "Zn", "O", "Zn", "O", "Zn", "Zn", "Zn", "O", "O", "O", "Zn", "O", "Zn", "Zn", "Zn", "Zn", "O", "O", "O", "O", "O", "O", "Zn", "Zn", "O", "O", "Zn", "Zn", "Zn", "Zn", "Zn", "Zn", "O", "O", "O", "O", "O", "O", "O", "Zn", "Zn", "Zn", "W", "W", "W", "Rh", "Rh", "Rh", "Rh", "Rh", "Rh", "Rh", "Rh", "Rh", "Rh", "Rh", "Rh", "Rh", "Rh", "Rh", "W", "W", "W", "Rh", "Rh", "Rh", "Rh", "Rh", "Rh", "W", "W", "W", "Rh", "Rh", "Rh", "Rh", "Rh", "Rh", "Rh", "Rh", "Rh", "Rh", "Rh", "Rh", "W", "W", "W", "Rh", "Rh", "Rh"], "cartesian_positions_angstrom": [[-10.903, 3.184, -17.217], [-2.286, 3.182, -17.217], [-6.59, 3.182, -17.21], [-10.916, 0.571, -17.086], [-2.272, 0.57, -17.079], [-6.587, 0.572, -17.032], [-8.747, 4.495, -16.384], [-4.435, 4.493, -16.369], [-0.118, 4.494, -16.361], [-0.117, 1.884, -16.355], [-8.739, 1.878, -16.362], [-4.444, 1.878, -16.35], [-10.913, 1.87, -14.796], [-2.274, 1.87, -14.79], [-10.91, 4.508, -14.783], [-2.282, 4.501, -14.775], [-6.591, 4.476, -14.739], [-6.591, 1.879, -14.68], [-8.849, 3.209, -14.049], [-4.355, 3.2, -14.022], [-0.106, 3.22, -13.984], [-8.704, 0.539, -13.798], [-4.469, 0.532, -13.791], [-0.089, 0.605, -13.306], [-10.987, 2.975, -12.419], [-2.11, 2.984, -12.402], [-11.732, 0.667, -12.05], [-1.41, 0.67, -12.054], [-7.688, 2.69, -12.057], [-8.511, 0.599, -11.992], [-4.597, 0.564, -11.961], [-4.954, 2.664, -11.84], [-11.276, 3.235, -10.454], [-1.698, 3.234, -10.435], [-11.357, 5.203, -10.267], [-1.617, 5.2, -10.248], [-8.026, 3.172, -10.217], [-8.141, 5.138, -10.191], [-4.835, 5.15, -10.115], [-4.881, 3.184, -10.031], [-12.956, 2.608, -9.562], [-9.749, 2.569, -9.4], [-0.008, 0.639, -9.34], [-9.758, 0.596, -9.322], [-6.506, 0.555, -9.315], [-3.204, 0.598, -9.281], [-3.146, 2.568, -9.285], [-6.51, 2.517, -9.159], [-12.952, 3.223, -7.623], [-9.731, 3.214, -7.525], [-12.953, 5.206, -7.49], [-9.745, 5.195, -7.45], [-3.207, 3.223, -7.439], [-6.491, 5.186, -7.404], [-3.212, 5.198, -7.407], [-6.491, 3.217, -7.358], [-4.856, 0.615, -6.534], [-8.124, 0.613, -6.534], [-11.353, 0.623, -6.537], [-1.59, 0.625, -6.524], [-11.372, 2.605, -6.59], [-1.551, 2.604, -6.556], [-8.158, 2.591, -6.51], [-4.824, 2.593, -6.505], [-4.858, 0.001, -4.651], [-4.855, 3.251, -4.657], [-1.615, -0.002, -4.656], [-1.612, 3.243, -4.69], [-11.338, -0.002, -4.666], [-11.339, 3.239, -4.711], [-8.1, 0.0, -4.653], [-8.104, 3.249, -4.662], [-6.478, 2.62, -3.74], [-6.478, 0.64, -3.74], [-3.239, 2.62, -3.74], [-3.239, 0.64, -3.74], [0.0, 2.62, -3.74], [0.0, 0.64, -3.74], [-9.716, 2.62, -3.74], [-9.716, 0.64, -3.74], [-3.239, 0.008, -1.87], [-3.239, 3.253, -1.87], [0.0, 0.008, -1.87], [0.0, 3.253, -1.87], [-9.716, 0.008, -1.87], [-9.716, 3.253, -1.87], [-6.478, 0.008, -1.87], [-6.478, 3.253, -1.87], [-4.858, 2.62, -0.935], [-4.858, 0.64, -0.935], [-1.619, 2.62, -0.935], [-1.619, 0.64, -0.935], [-11.336, 2.62, -0.935], [-11.336, 0.64, -0.935], [-8.097, 2.62, -0.935], [-8.097, 0.64, -0.935], [-1.619, 0.008, 0.935], [-1.619, 3.253, 0.935], [-11.336, 0.008, 0.935], [-11.336, 3.253, 0.935], [-8.097, 0.008, 0.935], [-8.097, 3.253, 0.935], [-4.858, 0.008, 0.935], [-4.858, 3.253, 0.935], [-3.239, 2.62, 1.87], [-3.239, 0.64, 1.87], [0.0, 2.62, 1.87], [0.0, 0.64, 1.87], [-9.716, 2.62, 1.87], [-9.716, 0.64, 1.87], [-6.478, 2.62, 1.87], [-6.478, 0.64, 1.87], [0.0, 0.008, 3.74], [0.0, 3.253, 3.74], [-9.716, 0.008, 3.74], [-9.716, 3.253, 3.74], [-6.478, 0.008, 3.74], [-6.478, 3.253, 3.74], [-3.239, 0.008, 3.74], [-3.239, 3.253, 3.74], [-1.622, 2.609, 4.646], [-1.613, 0.632, 4.679], [-11.336, 2.606, 4.648], [-11.336, 0.625, 4.714], [-8.094, 2.609, 4.646], [-8.104, 0.632, 4.679], [-4.858, 2.617, 4.668], [-4.858, 0.638, 4.666], [-4.857, 5.224, 6.534], [-8.124, 5.225, 6.553], [-1.592, 5.225, 6.554], [-8.094, 3.248, 6.506], [-11.335, 3.248, 6.51], [-1.621, 3.248, 6.506], [-11.335, 5.228, 6.606], [-4.857, 3.241, 6.541], [-9.706, 2.597, 7.386], [-0.01, 2.598, 7.386], [-6.488, 2.593, 7.437], [-3.227, 2.593, 7.438], [-6.49, 0.62, 7.446], [-3.225, 0.62, 7.448], [-12.959, 0.626, 7.573], [-9.712, 0.625, 7.573], [-12.939, 3.273, 9.242], [-9.73, 3.273, 9.241], [-6.418, 5.2, 9.325], [-3.297, 5.201, 9.327], [-6.534, 3.229, 9.308], [-3.18, 3.229, 9.309], [-0.083, 5.228, 9.49], [-9.632, 5.228, 9.49], [-11.335, 2.54, 9.96], [-4.857, 2.525, 10.096], [-1.583, 2.583, 10.196], [-8.131, 2.583, 10.194], [-4.858, 0.63, 10.211], [-11.335, 0.655, 10.374], [-1.745, 0.628, 10.397], [-7.969, 0.628, 10.396], [-0.68, 3.139, 11.858], [-9.034, 3.138, 11.856], [-4.858, 3.227, 11.893], [-7.202, 0.459, 12.234], [-2.51, 0.46, 12.237], [-11.335, 0.5, 12.324], [-9.143, 3.149, 13.626], [-0.573, 3.148, 13.627], [-4.855, 3.16, 13.646], [-4.857, 0.554, 13.715], [-9.201, 0.534, 13.828], [-0.512, 0.534, 13.832], [-2.694, 1.838, 14.557], [-7.02, 1.838, 14.556], [-7.014, 4.465, 14.563], [-2.7, 4.465, 14.564], [-11.334, 1.846, 14.58], [-11.334, 4.445, 14.584], [-4.857, 4.468, 16.154], [-4.857, 1.838, 16.149], [-0.542, 1.843, 16.189], [-9.174, 1.844, 16.187], [-9.173, 4.461, 16.189], [-0.542, 4.461, 16.192], [-7.012, 3.15, 16.875], [-2.702, 3.15, 16.882], [-11.336, 3.15, 16.897], [-11.335, 0.539, 17.021], [-7.01, 0.539, 17.02], [-2.705, 0.539, 17.023], [-4.861, 3.15, 18.518], [-9.173, 3.152, 18.532], [-0.539, 3.151, 18.538], [-4.856, 0.539, 18.576], [-9.173, 0.539, 18.584], [-0.543, 0.538, 18.583], [-7.018, 1.852, 19.398], [-11.332, 1.852, 19.402], [-2.7, 1.852, 19.399], [-7.017, 4.45, 19.394], [-11.333, 4.451, 19.399], [-2.7, 4.45, 19.396], [-4.858, 1.85, 20.949], [-9.174, 1.855, 20.952], [-0.54, 1.85, 20.954], [-4.859, 4.451, 20.947], [-9.174, 4.451, 20.95], [-0.54, 4.451, 20.952], [-7.022, 0.537, 21.772], [-11.328, 0.538, 21.771], [-2.7, 0.539, 21.804], [-7.016, 3.154, 21.808], [-11.332, 3.155, 21.81], [-2.702, 3.153, 21.813]]}}, {"contact_face": "(10-11)", "contact_strains_percent": [0.9, -4.4], "area_angstrom2": 67.7, "formula": "O64Rh49W18Zn64", "electron_barrier_eV": -0.12, "hole_barrier_eV": 2.62, "interface_energy_J_per_m2": 2.02, "rough_electron_barriers_at_the_semiconductors_upper_and_lower_faces_from_the_field_in_its_middle_eV": [-0.22, -0.02], "k_mesh": [6, 2, 1], "largest_force_eV_per_angstrom": 0.106, "relaxation_settled": true, "thickest_mixed_layer_angstrom": 0.0, "contact_atoms": 67, "contact_atoms_over_3.6_angstrom_from_the_semiconductors": 44, "structure_from_the_learned_potential": {"lattice_angstrom": [[0.0, 5.226, 0.0], [-12.955, 0.0, 0.0], [4.717, 0.804, 36.922]], "species": ["Rh", "Rh", "W", "W", "Rh", "W", "W", "Rh", "Rh", "Rh", "Rh", "Rh", "Rh", "Rh", "Rh", "Rh", "Rh", "W", "W", "Zn", "Zn", "Zn", "O", "O", "Zn", "O", "O", "O", "O", "O", "Zn", "Zn", "Zn", "O", "Zn", "Zn", "O", "Zn", "Zn", "O", "O", "Zn", "O", "O", "O", "O", "Zn", "Zn", "O", "Zn", "Zn", "O", "O", "O", "Zn", "O", "Zn", "Zn", "Zn", "Zn", "O", "Zn", "O", "Zn", "O", "Zn", "O", "Zn", "O", "Zn", "O", "Zn", "O", "Zn", "O", "Zn", "O", "Zn", "O", "Zn", "O", "Zn", "O", "Zn", "O", "Zn", "O", "Zn", "O", "Zn", "O", "Zn", "O", "Zn", "O", "Zn", "O", "Zn", "O", "Zn", "O", "Zn", "O", "Zn", "O", "Zn", "O", "Zn", "O", "Zn", "O", "Zn", "O", "Zn", "O", "Zn", "O", "Zn", "O", "Zn", "O", "Zn", "O", "Zn", "Zn", "Zn", "O", "Zn", "O", "O", "O", "O", "O", "Zn", "Zn", "Zn", "O", "Zn", "O", "Zn", "Zn", "O", "O", "O", "O", "Zn", "Zn", "Rh", "Rh", "W", "W", "W", "W", "Rh", "Rh", "Rh", "Rh", "Rh", "Rh", "Rh", "Rh", "Rh", "Rh", "Rh", "Rh", "W", "W", "W", "W", "Rh", "Rh", "Rh", "Rh", "Rh", "Rh", "Rh", "Rh", "Rh", "Rh", "Rh", "Rh", "W", "W", "W", "W", "Rh", "Rh", "Rh", "Rh", "Rh", "Rh", "Rh", "Rh", "Rh", "Rh"], "cartesian_positions_angstrom": [[-9.357, 3.403, -16.487], [-2.907, 0.795, -16.479], [-2.938, 3.409, -16.406], [-9.293, 0.783, -16.326], [-5.541, 3.389, -16.001], [-5.492, 0.768, -15.932], [-11.952, 3.417, -15.881], [-12.014, 0.8, -15.814], [-1.193, 4.725, -14.893], [-1.209, 2.104, -14.888], [-7.506, 2.112, -14.858], [-7.513, 4.656, -14.771], [-3.875, 4.697, -14.358], [-3.878, 2.092, -14.324], [-10.219, 2.125, -14.266], [-10.21, 4.697, -14.234], [-12.45, 3.417, -13.439], [-12.466, 0.748, -13.074], [-6.491, 0.748, -13.009], [-8.293, 3.178, -12.618], [-1.928, 2.654, -12.447], [-4.856, 3.088, -12.305], [-4.999, 5.206, -12.176], [-0.996, 0.744, -11.974], [-10.69, 2.738, -11.834], [-7.775, 0.91, -11.784], [-11.165, 0.686, -11.744], [-1.673, 3.185, -10.507], [-8.16, 3.292, -10.475], [-4.888, 3.156, -10.35], [-1.568, 5.137, -10.279], [-4.849, 5.143, -10.146], [-8.105, 5.19, -10.077], [-11.289, 3.243, -10.088], [-11.32, 5.189, -9.929], [-6.55, 2.587, -9.451], [-3.195, 0.574, -9.407], [-3.234, 2.558, -9.429], [-0.081, 2.577, -9.412], [-6.436, 0.614, -9.283], [-0.049, 0.61, -9.244], [-9.602, 2.612, -9.241], [-9.66, 0.651, -9.18], [-3.242, 3.213, -7.574], [-6.488, 3.218, -7.564], [-0.035, 3.217, -7.526], [-3.226, 5.196, -7.484], [-6.455, 5.195, -7.41], [-9.69, 3.246, -7.41], [-0.03, 5.191, -7.38], [-9.7, 5.215, -7.31], [-4.826, 0.619, -6.55], [-1.655, 0.622, -6.522], [-11.358, 0.629, -6.509], [-4.859, 2.603, -6.585], [-8.051, 0.629, -6.494], [-11.37, 2.611, -6.553], [-1.645, 2.601, -6.554], [-8.05, 2.604, -6.512], [-4.854, 0.001, -4.661], [-4.86, 3.24, -4.718], [-1.624, -0.003, -4.645], [-1.622, 3.242, -4.697], [-11.339, -0.006, -4.632], [-11.339, 3.243, -4.688], [-8.093, -0.004, -4.622], [-8.092, 3.249, -4.669], [-6.478, 2.62, -3.74], [-6.478, 0.64, -3.74], [-3.239, 2.62, -3.74], [-3.239, 0.64, -3.74], [0.0, 2.62, -3.74], [0.0, 0.64, -3.74], [-9.716, 2.62, -3.74], [-9.716, 0.64, -3.74], [-3.239, 0.008, -1.87], [-3.239, 3.253, -1.87], [0.0, 0.008, -1.87], [0.0, 3.253, -1.87], [-9.716, 0.008, -1.87], [-9.716, 3.253, -1.87], [-6.478, 0.008, -1.87], [-6.478, 3.253, -1.87], [-4.858, 2.62, -0.935], [-4.858, 0.64, -0.935], [-1.619, 2.62, -0.935], [-1.619, 0.64, -0.935], [-11.336, 2.62, -0.935], [-11.336, 0.64, -0.935], [-8.097, 2.62, -0.935], [-8.097, 0.64, -0.935], [-1.619, 0.008, 0.935], [-1.619, 3.253, 0.935], [-11.336, 0.008, 0.935], [-11.336, 3.253, 0.935], [-8.097, 0.008, 0.935], [-8.097, 3.253, 0.935], [-4.858, 0.008, 0.935], [-4.858, 3.253, 0.935], [-3.239, 2.62, 1.87], [-3.239, 0.64, 1.87], [0.0, 2.62, 1.87], [0.0, 0.64, 1.87], [-9.716, 2.62, 1.87], [-9.716, 0.64, 1.87], [-6.478, 2.62, 1.87], [-6.478, 0.64, 1.87], [0.0, 0.008, 3.74], [0.0, 3.253, 3.74], [-9.716, 0.008, 3.74], [-9.716, 3.253, 3.74], [-6.478, 0.008, 3.74], [-6.478, 3.253, 3.74], [-3.239, 0.008, 3.74], [-3.239, 3.253, 3.74], [-1.612, 2.635, 4.655], [-1.621, 0.655, 4.697], [-11.333, 2.639, 4.656], [-11.355, 0.661, 4.657], [-8.089, 2.589, 4.627], [-8.099, 0.609, 4.699], [-4.856, 2.613, 4.661], [-4.873, 0.629, 4.682], [-4.974, 5.14, 6.483], [-11.492, 5.28, 6.491], [-8.139, 5.143, 6.533], [-1.533, 3.329, 6.518], [-1.618, 0.08, 6.572], [-7.965, 3.168, 6.523], [-11.253, 3.304, 6.54], [-4.833, 3.176, 6.589], [-9.811, 0.655, 7.306], [-3.338, 0.659, 7.356], [-9.622, 2.633, 7.389], [-3.144, 2.64, 7.428], [-6.432, 2.399, 7.488], [-6.559, 0.399, 7.587], [-12.892, 2.8, 7.511], [-0.051, 0.823, 7.582], [-10.302, 0.351, 9.106], [-3.847, 0.171, 9.117], [-2.308, 3.233, 9.183], [-8.631, 2.564, 9.188], [-12.138, 3.784, 9.189], [-5.473, 2.15, 9.294], [-6.661, 5.101, 9.542], [-0.163, 0.711, 9.575], [-8.889, 4.309, 10.695], [-2.379, 1.448, 10.719], [-2.232, 4.084, 10.843], [-8.688, 1.705, 10.845], [-11.549, 3.893, 10.912], [-5.026, 1.854, 11.013], [-11.225, 1.436, 11.272], [-4.776, 4.386, 11.308], [-6.941, 0.402, 12.2], [-0.442, 0.157, 12.196], [-0.483, 2.766, 12.271], [-6.958, 3.024, 12.287], [-3.161, 2.879, 12.894], [-9.612, 2.905, 12.902], [-9.55, 0.25, 12.967], [-3.07, 0.303, 12.972], [-11.71, 4.171, 13.915], [-5.246, 1.606, 13.941], [-11.653, 1.557, 13.985], [-5.19, 4.231, 14.005], [-1.362, 4.184, 14.444], [-7.849, 1.603, 14.452], [-1.342, 1.561, 14.536], [-7.815, 4.226, 14.557], [-3.456, 2.888, 15.576], [-9.922, 0.27, 15.591], [-3.456, 0.295, 15.59], [-9.923, 2.902, 15.58], [-12.551, 0.256, 16.119], [-6.079, 2.896, 16.152], [-12.549, 2.89, 16.121], [-6.082, 0.304, 16.152], [-1.694, 4.198, 17.161], [-8.168, 1.591, 17.207], [-1.676, 1.586, 17.207], [-8.138, 4.204, 17.254], [-4.343, 4.205, 17.764], [-10.799, 1.59, 17.746], [-4.319, 1.59, 17.784], [-10.784, 4.2, 17.77], [-6.402, 2.887, 18.861], [-12.89, 0.274, 18.792], [-6.405, 0.302, 18.861], [-12.891, 2.9, 18.79], [-2.567, 0.275, 19.373], [-9.043, 2.882, 19.39], [-2.568, 2.903, 19.355], [-9.05, 0.296, 19.395]]}, "structure_relaxed_in_r2scan": {"lattice_angstrom": [[0.0, 5.226, 0.0], [-12.955, 0.0, 0.0], [4.739, 0.799, 36.923]], "species": ["Rh", "Rh", "W", "W", "Rh", "W", "W", "Rh", "Rh", "Rh", "Rh", "Rh", "Rh", "Rh", "Rh", "Rh", "Rh", "W", "W", "Zn", "Zn", "Zn", "O", "O", "Zn", "O", "O", "O", "O", "O", "Zn", "Zn", "Zn", "O", "Zn", "Zn", "O", "Zn", "Zn", "O", "O", "Zn", "O", "O", "O", "O", "Zn", "Zn", "O", "Zn", "Zn", "O", "O", "O", "Zn", "O", "Zn", "Zn", "Zn", "Zn", "O", "Zn", "O", "Zn", "O", "Zn", "O", "Zn", "O", "Zn", "O", "Zn", "O", "Zn", "O", "Zn", "O", "Zn", "O", "Zn", "O", "Zn", "O", "Zn", "O", "Zn", "O", "Zn", "O", "Zn", "O", "Zn", "O", "Zn", "O", "Zn", "O", "Zn", "O", "Zn", "O", "Zn", "O", "Zn", "O", "Zn", "O", "Zn", "O", "Zn", "O", "Zn", "O", "Zn", "O", "Zn", "O", "Zn", "O", "Zn", "O", "Zn", "O", "Zn", "Zn", "Zn", "O", "Zn", "O", "O", "O", "O", "O", "Zn", "Zn", "Zn", "O", "Zn", "O", "Zn", "Zn", "O", "O", "O", "O", "Zn", "Zn", "Rh", "Rh", "W", "W", "W", "W", "Rh", "Rh", "Rh", "Rh", "Rh", "Rh", "Rh", "Rh", "Rh", "Rh", "Rh", "Rh", "W", "W", "W", "W", "Rh", "Rh", "Rh", "Rh", "Rh", "Rh", "Rh", "Rh", "Rh", "Rh", "Rh", "Rh", "W", "W", "W", "W", "Rh", "Rh", "Rh", "Rh", "Rh", "Rh", "Rh", "Rh", "Rh", "Rh"], "cartesian_positions_angstrom": [[-9.364, 3.403, -16.535], [-2.907, 0.807, -16.501], [-2.976, 3.412, -16.385], [-9.338, 0.78, -16.321], [-5.551, 3.398, -16.012], [-5.496, 0.783, -15.942], [-11.961, 3.409, -15.862], [-12.02, 0.793, -15.861], [-1.195, 4.714, -14.941], [-1.19, 2.09, -14.922], [-7.51, 2.102, -14.871], [-7.541, 4.66, -14.79], [-3.902, 4.716, -14.372], [-3.857, 2.101, -14.324], [-10.24, 2.116, -14.288], [-10.251, 4.69, -14.252], [-12.484, 3.434, -13.437], [-12.464, 0.744, -13.078], [-6.524, 0.735, -13.034], [-8.332, 3.203, -12.656], [-1.915, 2.648, -12.484], [-4.723, 3.088, -12.275], [-5.017, 5.213, -12.197], [-0.998, 0.742, -11.98], [-10.699, 2.788, -11.863], [-7.763, 0.881, -11.776], [-11.238, 0.794, -11.686], [-1.66, 3.188, -10.497], [-8.136, 3.299, -10.449], [-4.874, 3.174, -10.333], [-1.559, 5.14, -10.304], [-4.853, 5.166, -10.178], [-8.101, 5.196, -10.075], [-11.276, 3.261, -10.082], [-11.32, 5.201, -9.938], [-6.542, 2.594, -9.459], [-3.194, 0.579, -9.413], [-3.215, 2.564, -9.434], [-0.067, 2.576, -9.432], [-6.428, 0.627, -9.273], [-0.055, 0.616, -9.23], [-9.597, 2.624, -9.253], [-9.656, 0.664, -9.17], [-3.236, 3.214, -7.564], [-6.483, 3.221, -7.553], [-0.03, 3.216, -7.523], [-3.222, 5.199, -7.505], [-6.45, 5.197, -7.418], [-9.686, 3.248, -7.403], [-0.029, 5.189, -7.388], [-9.695, 5.217, -7.318], [-4.818, 0.62, -6.548], [-1.656, 0.621, -6.518], [-11.355, 0.63, -6.504], [-4.854, 2.603, -6.591], [-8.046, 0.632, -6.488], [-11.366, 2.61, -6.562], [-1.638, 2.598, -6.559], [-8.047, 2.604, -6.516], [-4.853, 0.0, -4.67], [-4.859, 3.239, -4.712], [-1.625, -0.004, -4.652], [-1.622, 3.241, -4.691], [-11.339, -0.007, -4.64], [-11.339, 3.242, -4.684], [-8.092, -0.005, -4.629], [-8.092, 3.248, -4.661], [-6.478, 2.62, -3.74], [-6.478, 0.64, -3.74], [-3.239, 2.62, -3.74], [-3.239, 0.64, -3.74], [0.0, 2.62, -3.74], [0.0, 0.64, -3.74], [-9.716, 2.62, -3.74], [-9.716, 0.64, -3.74], [-3.239, 0.008, -1.87], [-3.239, 3.253, -1.87], [0.0, 0.008, -1.87], [0.0, 3.253, -1.87], [-9.716, 0.008, -1.87], [-9.716, 3.253, -1.87], [-6.478, 0.008, -1.87], [-6.478, 3.253, -1.87], [-4.858, 2.62, -0.935], [-4.858, 0.64, -0.935], [-1.619, 2.62, -0.935], [-1.619, 0.64, -0.935], [-11.336, 2.62, -0.935], [-11.336, 0.64, -0.935], [-8.097, 2.62, -0.935], [-8.097, 0.64, -0.935], [-1.619, 0.008, 0.935], [-1.619, 3.253, 0.935], [-11.336, 0.008, 0.935], [-11.336, 3.253, 0.935], [-8.097, 0.008, 0.935], [-8.097, 3.253, 0.935], [-4.858, 0.008, 0.935], [-4.858, 3.253, 0.935], [-3.239, 2.62, 1.87], [-3.239, 0.64, 1.87], [0.0, 2.62, 1.87], [0.0, 0.64, 1.87], [-9.716, 2.62, 1.87], [-9.716, 0.64, 1.87], [-6.478, 2.62, 1.87], [-6.478, 0.64, 1.87], [0.0, 0.008, 3.74], [0.0, 3.253, 3.74], [-9.716, 0.008, 3.74], [-9.716, 3.253, 3.74], [-6.478, 0.008, 3.74], [-6.478, 3.253, 3.74], [-3.239, 0.008, 3.74], [-3.239, 3.253, 3.74], [-1.612, 2.633, 4.665], [-1.62, 0.655, 4.693], [-11.335, 2.638, 4.671], [-11.356, 0.661, 4.651], [-8.088, 2.588, 4.639], [-8.1, 0.609, 4.692], [-4.856, 2.613, 4.68], [-4.874, 0.629, 4.675], [-4.986, 5.146, 6.491], [-11.5, 5.28, 6.497], [-8.145, 5.148, 6.548], [-1.537, 3.336, 6.511], [-1.628, 0.085, 6.589], [-7.961, 3.175, 6.52], [-11.254, 3.304, 6.546], [-4.834, 3.18, 6.598], [-9.822, 0.657, 7.306], [-3.35, 0.663, 7.36], [-9.616, 2.634, 7.392], [-3.145, 2.641, 7.445], [-6.444, 2.413, 7.53], [-6.567, 0.41, 7.586], [-12.903, 2.807, 7.534], [-0.056, 0.826, 7.584], [-10.338, 0.433, 9.117], [-3.874, 0.129, 9.112], [-2.228, 3.16, 9.174], [-8.609, 2.601, 9.18], [-12.164, 3.757, 9.194], [-5.487, 2.138, 9.306], [-6.678, 5.102, 9.558], [-0.186, 0.728, 9.596], [-8.943, 4.309, 10.69], [-2.419, 1.466, 10.712], [-2.25, 4.05, 10.818], [-8.709, 1.743, 10.838], [-11.562, 3.896, 10.893], [-5.02, 1.845, 11.012], [-11.262, 1.405, 11.306], [-4.793, 4.409, 11.319], [-6.958, 0.443, 12.156], [-0.465, 0.113, 12.159], [-0.489, 2.753, 12.275], [-6.957, 3.035, 12.283], [-3.153, 2.879, 12.888], [-9.611, 2.911, 12.895], [-9.531, 0.249, 12.966], [-3.048, 0.306, 12.965], [-11.708, 4.178, 13.917], [-5.234, 1.6, 13.939], [-11.648, 1.553, 13.985], [-5.182, 4.231, 13.996], [-1.355, 4.185, 14.433], [-7.84, 1.6, 14.436], [-1.331, 1.55, 14.561], [-7.804, 4.234, 14.576], [-3.453, 2.893, 15.56], [-9.919, 0.27, 15.579], [-3.455, 0.289, 15.582], [-9.92, 2.892, 15.565], [-12.527, 0.252, 16.127], [-6.058, 2.901, 16.155], [-12.524, 2.882, 16.126], [-6.059, 0.308, 16.152], [-1.66, 4.198, 17.145], [-8.14, 1.589, 17.193], [-1.676, 1.584, 17.204], [-8.134, 4.201, 17.24], [-4.323, 4.203, 17.763], [-10.784, 1.585, 17.748], [-4.304, 1.588, 17.776], [-10.77, 4.197, 17.769], [-6.392, 2.882, 18.836], [-12.878, 0.278, 18.784], [-6.396, 0.285, 18.835], [-12.882, 2.897, 18.784], [-2.542, 0.275, 19.362], [-9.017, 2.888, 19.357], [-2.544, 2.901, 19.341], [-9.027, 0.297, 19.364]]}}, {"contact_face": "(0001)", "contact_strains_percent": [2.6, -4.4], "area_angstrom2": 50.8, "formula": "O48Rh48W16Zn48", "electron_barrier_eV": -0.06, "hole_barrier_eV": 2.56, "interface_energy_J_per_m2": 2.09, "rough_electron_barriers_at_the_semiconductors_upper_and_lower_faces_from_the_field_in_its_middle_eV": [-0.17, 0.06], "k_mesh": [6, 4, 1], "largest_force_eV_per_angstrom": 0.11, "relaxation_settled": true, "thickest_mixed_layer_angstrom": 0.0, "contact_atoms": 64, "contact_atoms_over_3.6_angstrom_from_the_semiconductors": 48, "structure_from_the_learned_potential": {"lattice_angstrom": [[0.0, 5.226, 0.0], [-9.716, 0.0, 0.0], [-4.454, -2.582, 40.601]], "species": ["Rh", "W", "W", "Rh", "Rh", "Rh", "Rh", "Rh", "Rh", "Rh", "Rh", "Rh", "Rh", "Rh", "W", "W", "O", "O", "O", "Zn", "Zn", "Zn", "Zn", "Zn", "O", "O", "O", "Zn", "O", "O", "Zn", "O", "Zn", "Zn", "Zn", "O", "Zn", "Zn", "O", "O", "O", "O", "O", "Zn", "Zn", "Zn", "Zn", "O", "Zn", "O", "Zn", "O", "Zn", "O", "Zn", "O", "Zn", "O", "Zn", "O", "Zn", "O", "Zn", "O", "Zn", "O", "Zn", "O", "Zn", "O", "Zn", "O", "Zn", "O", "Zn", "O", "Zn", "O", "Zn", "O", "Zn", "O", "Zn", "O", "Zn", "O", "Zn", "O", "Zn", "O", "Zn", "O", "Zn", "O", "Zn", "Zn", "Zn", "O", "O", "O", "O", "Zn", "O", "O", "Zn", "Zn", "Zn", "Zn", "Zn", "O", "O", "O", "W", "W", "Rh", "Rh", "Rh", "Rh", "Rh", "Rh", "Rh", "Rh", "Rh", "Rh", "Rh", "W", "W", "Rh", "Rh", "Rh", "Rh", "Rh", "Rh", "Rh", "W", "W", "Rh", "Rh", "Rh", "Rh", "Rh", "Rh", "W", "W", "Rh", "Rh", "Rh", "Rh", "Rh", "Rh", "W", "W", "Rh", "Rh", "Rh", "Rh", "Rh", "Rh", "W", "W"], "cartesian_positions_angstrom": [[-2.611, 3.196, -16.312], [-5.038, 1.854, -16.243], [-0.187, 4.499, -16.214], [-7.565, 3.216, -16.252], [-5.128, 4.453, -16.266], [-0.26, 1.862, -16.16], [-2.715, 0.558, -16.165], [-7.45, 0.601, -16.105], [-4.088, 3.124, -14.183], [-1.738, 4.417, -14.124], [-6.566, 2.145, -14.102], [-9.103, 0.595, -14.038], [-9.096, 3.217, -14.023], [-4.402, 0.495, -14.038], [-1.967, 1.75, -13.897], [-6.861, 4.713, -13.511], [-5.455, 5.066, -12.215], [-8.054, 0.249, -12.077], [-1.853, 1.31, -12.082], [-5.146, 2.594, -12.049], [-7.924, 2.324, -11.969], [-0.873, 3.24, -11.976], [-1.658, 0.19, -10.4], [-4.921, 5.1, -10.283], [-4.867, 3.094, -10.236], [-1.531, 3.428, -10.19], [-8.068, 3.072, -10.177], [-8.135, 5.052, -10.152], [-3.312, 0.613, -9.441], [-0.035, 0.619, -9.368], [-3.166, 2.606, -9.396], [-6.501, 0.502, -9.313], [-0.003, 2.579, -9.223], [-6.446, 2.468, -9.213], [-3.247, 5.211, -7.526], [-3.227, 3.224, -7.531], [-0.028, 5.215, -7.456], [-6.478, 5.168, -7.4], [-6.466, 3.193, -7.421], [0.003, 3.239, -7.413], [-1.652, 0.627, -6.568], [-4.841, 0.607, -6.554], [-8.114, 0.607, -6.546], [-4.812, 2.587, -6.524], [-1.644, 2.608, -6.516], [-8.095, 2.583, -6.49], [-4.854, 0.002, -4.658], [-4.854, 3.246, -4.682], [-1.623, 0.012, -4.668], [-1.622, 3.255, -4.676], [-8.1, 0.003, -4.649], [-8.096, 3.252, -4.66], [-6.478, 2.62, -3.74], [-6.478, 0.64, -3.74], [-3.239, 2.62, -3.74], [-3.239, 0.64, -3.74], [0.0, 2.62, -3.74], [0.0, 0.64, -3.74], [-3.239, 0.008, -1.87], [-3.239, 3.253, -1.87], [0.0, 0.008, -1.87], [0.0, 3.253, -1.87], [-6.478, 0.008, -1.87], [-6.478, 3.253, -1.87], [-4.858, 2.62, -0.935], [-4.858, 0.64, -0.935], [-1.619, 2.62, -0.935], [-1.619, 0.64, -0.935], [-8.097, 2.62, -0.935], [-8.097, 0.64, -0.935], [-1.619, 0.008, 0.935], [-1.619, 3.253, 0.935], [-8.097, 0.008, 0.935], [-8.097, 3.253, 0.935], [-4.858, 0.008, 0.935], [-4.858, 3.253, 0.935], [-3.239, 2.62, 1.87], [-3.239, 0.64, 1.87], [0.0, 2.62, 1.87], [0.0, 0.64, 1.87], [-6.478, 2.62, 1.87], [-6.478, 0.64, 1.87], [0.0, 0.008, 3.74], [0.0, 3.253, 3.74], [-6.478, 0.008, 3.74], [-6.478, 3.253, 3.74], [-3.239, 0.008, 3.74], [-3.239, 3.253, 3.74], [-1.61, 2.639, 4.665], [-1.624, 0.662, 4.64], [-8.096, 2.633, 4.7], [-8.103, 0.641, 4.71], [-4.861, 2.6, 4.623], [-4.86, 0.625, 4.656], [-4.895, 5.123, 6.448], [-1.614, 5.229, 6.455], [-8.172, 5.262, 6.582], [-4.838, 3.159, 6.529], [-1.591, 3.269, 6.572], [-8.03, 3.266, 6.62], [-0.081, 0.856, 7.398], [-3.204, 2.481, 7.37], [-3.268, 0.5, 7.396], [-6.482, 0.53, 7.442], [-6.428, 2.539, 7.492], [-9.676, 2.843, 7.6], [-0.74, 0.673, 9.187], [-3.42, 4.978, 9.189], [-6.193, 0.048, 9.258], [-9.48, 3.955, 9.286], [-3.291, 2.893, 9.296], [-5.893, 2.49, 9.426], [-4.482, 2.134, 10.726], [-9.379, 4.388, 11.101], [-6.941, 3.129, 11.244], [-2.242, 0.629, 11.238], [-2.235, 3.236, 11.248], [-4.783, 4.789, 11.314], [-9.604, 1.829, 11.339], [-7.259, 0.531, 11.398], [-3.896, 3.239, 13.309], [-8.627, 3.198, 13.373], [-1.366, 4.5, 13.371], [-6.216, 1.868, 13.475], [-3.777, 0.63, 13.463], [-1.44, 1.913, 13.429], [-6.305, 4.494, 13.458], [-8.732, 0.61, 13.528], [-9.558, 1.932, 15.636], [-4.68, 4.513, 15.602], [-2.222, 0.582, 15.612], [-7.106, 3.197, 15.638], [-2.263, 3.218, 15.597], [-7.102, 0.605, 15.643], [-4.641, 1.917, 15.593], [-9.517, 4.51, 15.627], [-3.834, 0.597, 17.804], [-8.697, 3.205, 17.82], [-3.836, 3.225, 17.808], [-8.7, 0.605, 17.814], [-6.239, 1.904, 17.817], [-1.396, 4.521, 17.81], [-1.438, 1.912, 17.81], [-6.28, 4.518, 17.81], [-9.56, 1.903, 19.995], [-4.687, 4.521, 20.002], [-2.247, 0.597, 20.007], [-7.1, 3.205, 19.993], [-2.245, 3.225, 20.004], [-7.097, 0.606, 19.998], [-4.644, 1.911, 20.004], [-9.517, 4.518, 20.003], [-3.859, 0.587, 22.199], [-8.692, 3.2, 22.174], [-3.818, 3.221, 22.216], [-8.693, 0.607, 22.169], [-6.241, 1.934, 22.178], [-1.402, 4.518, 22.208], [-1.44, 1.921, 22.22], [-6.281, 4.514, 22.188]]}, "structure_relaxed_in_r2scan": {"lattice_angstrom": [[0.0, 5.226, 0.0], [-9.716, 0.0, 0.0], [-4.452, -2.578, 40.588]], "species": ["Rh", "W", "W", "Rh", "Rh", "Rh", "Rh", "Rh", "Rh", "Rh", "Rh", "Rh", "Rh", "Rh", "W", "W", "O", "O", "O", "Zn", "Zn", "Zn", "Zn", "Zn", "O", "O", "O", "Zn", "O", "O", "Zn", "O", "Zn", "Zn", "Zn", "O", "Zn", "Zn", "O", "O", "O", "O", "O", "Zn", "Zn", "Zn", "Zn", "O", "Zn", "O", "Zn", "O", "Zn", "O", "Zn", "O", "Zn", "O", "Zn", "O", "Zn", "O", "Zn", "O", "Zn", "O", "Zn", "O", "Zn", "O", "Zn", "O", "Zn", "O", "Zn", "O", "Zn", "O", "Zn", "O", "Zn", "O", "Zn", "O", "Zn", "O", "Zn", "O", "Zn", "O", "Zn", "O", "Zn", "O", "Zn", "Zn", "Zn", "O", "O", "O", "O", "Zn", "O", "O", "Zn", "Zn", "Zn", "Zn", "Zn", "O", "O", "O", "W", "W", "Rh", "Rh", "Rh", "Rh", "Rh", "Rh", "Rh", "Rh", "Rh", "Rh", "Rh", "W", "W", "Rh", "Rh", "Rh", "Rh", "Rh", "Rh", "Rh", "W", "W", "Rh", "Rh", "Rh", "Rh", "Rh", "Rh", "W", "W", "Rh", "Rh", "Rh", "Rh", "Rh", "Rh", "W", "W", "Rh", "Rh", "Rh", "Rh", "Rh", "Rh", "W", "W"], "cartesian_positions_angstrom": [[-2.63, 3.198, -16.34], [-5.038, 1.853, -16.211], [-0.193, 4.489, -16.196], [-7.569, 3.211, -16.282], [-5.125, 4.455, -16.31], [-0.27, 1.873, -16.175], [-2.709, 0.568, -16.158], [-7.447, 0.585, -16.099], [-4.094, 3.114, -14.176], [-1.758, 4.388, -14.137], [-6.558, 2.168, -14.122], [-9.131, 0.592, -14.065], [-9.095, 3.211, -14.032], [-4.368, 0.484, -14.066], [-2.018, 1.73, -13.836], [-6.889, 4.731, -13.517], [-5.456, 5.082, -12.229], [-8.052, 0.273, -12.083], [-1.833, 1.322, -12.043], [-5.183, 2.629, -12.05], [-7.925, 2.338, -11.982], [-0.834, 3.273, -11.982], [-1.656, 0.194, -10.384], [-4.926, 5.119, -10.32], [-4.865, 3.112, -10.228], [-1.519, 3.442, -10.186], [-8.056, 3.084, -10.162], [-8.123, 5.058, -10.182], [-3.32, 0.625, -9.437], [-0.022, 0.627, -9.36], [-3.16, 2.618, -9.42], [-6.495, 0.514, -9.307], [0.009, 2.59, -9.232], [-6.44, 2.479, -9.217], [-3.248, 5.212, -7.543], [-3.225, 3.228, -7.529], [-0.024, 5.216, -7.471], [-6.474, 5.172, -7.417], [-6.462, 3.199, -7.409], [0.006, 3.243, -7.404], [-1.651, 0.628, -6.568], [-4.838, 0.61, -6.55], [-8.111, 0.609, -6.541], [-4.807, 2.59, -6.531], [-1.643, 2.61, -6.527], [-8.092, 2.585, -6.494], [-4.854, 0.001, -4.668], [-4.853, 3.246, -4.676], [-1.623, 0.011, -4.68], [-1.622, 3.254, -4.672], [-8.099, 0.002, -4.659], [-8.096, 3.252, -4.652], [-6.478, 2.62, -3.74], [-6.478, 0.64, -3.74], [-3.239, 2.62, -3.74], [-3.239, 0.64, -3.74], [0.0, 2.62, -3.74], [0.0, 0.64, -3.74], [-3.239, 0.008, -1.87], [-3.239, 3.253, -1.87], [0.0, 0.008, -1.87], [0.0, 3.253, -1.87], [-6.478, 0.008, -1.87], [-6.478, 3.253, -1.87], [-4.858, 2.62, -0.935], [-4.858, 0.64, -0.935], [-1.619, 2.62, -0.935], [-1.619, 0.64, -0.935], [-8.097, 2.62, -0.935], [-8.097, 0.64, -0.935], [-1.619, 0.008, 0.935], [-1.619, 3.253, 0.935], [-8.097, 0.008, 0.935], [-8.097, 3.253, 0.935], [-4.858, 0.008, 0.935], [-4.858, 3.253, 0.935], [-3.239, 2.62, 1.87], [-3.239, 0.64, 1.87], [0.0, 2.62, 1.87], [0.0, 0.64, 1.87], [-6.478, 2.62, 1.87], [-6.478, 0.64, 1.87], [0.0, 0.008, 3.74], [0.0, 3.253, 3.74], [-6.478, 0.008, 3.74], [-6.478, 3.253, 3.74], [-3.239, 0.008, 3.74], [-3.239, 3.253, 3.74], [-1.611, 2.636, 4.677], [-1.623, 0.662, 4.63], [-8.094, 2.63, 4.712], [-8.104, 0.641, 4.705], [-4.861, 2.599, 4.638], [-4.861, 0.627, 4.643], [-4.897, 5.13, 6.451], [-1.624, 5.237, 6.46], [-8.174, 5.272, 6.6], [-4.841, 3.166, 6.525], [-1.6, 3.274, 6.565], [-8.019, 3.275, 6.614], [-0.091, 0.867, 7.395], [-3.212, 2.482, 7.398], [-3.276, 0.509, 7.383], [-6.482, 0.544, 7.435], [-6.422, 2.551, 7.526], [-9.673, 2.845, 7.579], [-0.777, 0.703, 9.194], [-3.415, 4.984, 9.201], [-6.157, 0.08, 9.262], [-9.503, 3.968, 9.245], [-3.286, 2.92, 9.297], [-5.886, 2.5, 9.437], [-4.45, 2.154, 10.729], [-9.323, 4.366, 11.039], [-6.972, 3.122, 11.28], [-2.245, 0.631, 11.248], [-2.208, 3.239, 11.28], [-4.786, 4.815, 11.334], [-9.584, 1.805, 11.354], [-7.252, 0.526, 11.392], [-3.898, 3.229, 13.31], [-8.632, 3.212, 13.373], [-1.356, 4.518, 13.391], [-6.218, 1.871, 13.524], [-3.773, 0.63, 13.495], [-1.433, 1.908, 13.413], [-6.304, 4.495, 13.427], [-8.713, 0.616, 13.558], [-9.555, 1.942, 15.65], [-4.686, 4.513, 15.63], [-2.227, 0.579, 15.627], [-7.122, 3.201, 15.656], [-2.283, 3.21, 15.6], [-7.112, 0.601, 15.654], [-4.641, 1.915, 15.574], [-9.525, 4.512, 15.603], [-3.816, 0.592, 17.806], [-8.685, 3.206, 17.825], [-3.824, 3.216, 17.811], [-8.686, 0.599, 17.811], [-6.228, 1.897, 17.823], [-1.386, 4.512, 17.811], [-1.432, 1.903, 17.8], [-6.271, 4.513, 17.802], [-9.565, 1.898, 19.982], [-4.692, 4.513, 19.994], [-2.262, 0.593, 19.998], [-7.11, 3.206, 19.98], [-2.254, 3.216, 19.993], [-7.107, 0.599, 19.993], [-4.646, 1.904, 20.005], [-9.523, 4.514, 20.002], [-3.852, 0.582, 22.177], [-8.672, 3.204, 22.148], [-3.796, 3.212, 22.204], [-8.682, 0.604, 22.15], [-6.24, 1.944, 22.156], [-1.392, 4.514, 22.174], [-1.437, 1.917, 22.229], [-6.269, 4.515, 22.2]]}}], "notes_on_the_results": {"notes": ["at electron barriers under 0.37 eV the Fermi level is inside r²SCAN's own conduction band, whose electrons may hold the barrier up", "the search could add or remove atoms at the chemical potentials given, as if from a reservoir, and the interface energy includes what that gained; had the two crystals been their only source, with pure elements left over, the same cells would give 1.93 J/m², or less if those elements reacted in turn"]}, "run_times": ["structure search with the learned potential PET-MAD, 3 runs (160 to 214 atoms): 590 to 841 s each on 16 vCPUs (AMD EPYC).", "r²SCAN relaxation in our DFT code, 3 runs (160 to 214 atoms): 311 to 702 s each on 16 vCPUs (Intel Xeon).", "r²SCAN single point in our DFT code (214 atoms): 469 s on 60 vCPUs (Intel Xeon).", "r²SCAN single point in our DFT code, 2 runs (160 to 195 atoms): 223 to 359 s each on 16 vCPUs (Intel Xeon)."]}